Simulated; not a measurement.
{"formula": "CaCrP2O7", "space_group": "P-1", "property": "altermagnetism and spin splitting", "method": {"name": "r²SCAN+U (U = 1 eV on Cr)", "program": "dft", "known_error": "Its classing of a given order agreed with a second analysis for all 137 antiferromagnets in our tests, so it is as sure as the calculated order and structure."}, "notes": ["The remaining notes are on the crystal's structure and ground state.", "In our tests on oxides, the gap in r²SCAN with a U missed measured ones by 0.5 eV on average, and was about as often too wide as too narrow.", "r²SCAN+U can choose the wrong magnetic order, or give one to a crystal that really has none."], "values": {"is_altermagnet": false, "largest_spin_moment_within_a_sphere_μB": 3.11}, "structure": {"cell": {"a": 6.239, "b": 6.467, "c": 7.06, "alpha": 82.68, "beta": 88.43, "gamma": 68.1}, "sites": [["Ca", "2i", 0.2151, 0.2638, 0.3826], ["Cr", "2i", 0.231, 0.8853, 0.8359], ["P", "2i", 0.2639, 0.7747, 0.374], ["P", "2i", 0.332, 0.3491, 0.8821], ["O", "2i", 0.103, 0.9881, 0.2536], ["O", "2i", 0.1459, 0.6206, 0.4586], ["O", "2i", 0.1639, 0.591, 0.8712], ["O", "2i", 0.2476, 0.1985, 0.7831], ["O", "2i", 0.3867, 0.8497, 0.5187], ["O", "2i", 0.4257, 0.2486, 0.0851], ["O", "2i", 0.4479, 0.6308, 0.2345]], "relaxed_in": "r²SCAN+U (U = 1 eV on Cr)", "starting_structure": "a measured one from the Crystallography Open Database"}, "ground_state": {"method": "r²SCAN+U", "program": "dft", "energy_above_hull_meV_per_atom": 15, "magnetic_order": "antiferromagnetic"}, "notes_on_the_results": {"notes": ["In the calculated order, spins are opposed in all of the Cr–Cr pairs at 3.63 Å and in all at 4.88 Å. The real crystal's pattern can be another.", "It isn't an altermagnet, since a translation takes one spin's atoms to the other's, which makes the two spins' bands the same at every k-point. None of the orders that were searched is one."]}}